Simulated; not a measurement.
{"formula": "Ba5Al3F19", "space_group": "I4/m", "property": "electronic permittivity and Born charges", "method": {"name": "HSE06 perturbation theory, with the ions held, on the structure from r²SCAN", "program": "dft", "known_error": "In our tests of HSE06 on 19 crystals without moments, the electronic permittivity was typically 2% from the measured one, and at worst 35% too low."}, "notes": ["The indices and the reflectance, at normal incidence, hold well below the gap and above the vibrations, and the polarisability is by Clausius and Mossotti's relation. A single permittivity is a mean over directions, and the single index and the reflectance follow from the mean electronic permittivity. The principal indices are listed lowest first, and the birefringence is their spread.", "Tensors have x along a and y in the plane of a and b, and a Born tensor is that of the atom at its site's listed position, with a row for each direction of the field. An element's sites are numbered in the structure's order.", "The remaining notes are on the crystal's structure and ground state.", "The gap of a halide in r²SCAN is typically 25 to 35% too narrow, by our tests."], "caution": "Some of these results are doubtful; see the notes after them.", "values": {"electronic_permittivity": 2.19, "refractive_index": 1.48, "principal_refractive_indices": [1.478, 1.478, 1.483], "birefringence": 0.005, "reflectance_below_the_gap": 0.037, "electronic_polarisability_Å3_per_formula_unit": 26.9, "electronic_permittivity_tensor": [[2.18, 0, 0], [0, 2.18, 0], [0, 0, 2.2]], "born_charges_e": [{"site": "Ba1", "mean": 2.62, "tensor": [[2.47, 0, 0], [0, 2.47, 0], [0, 0, 2.93]]}, {"site": "Ba2", "mean": 2.62, "tensor": [[2.53, 0.07, 0], [0.09, 2.72, 0], [0, 0, 2.62]]}, {"site": "Ba3", "mean": 2.62, "tensor": [[2.64, -0.08, 0], [-0.04, 2.51, 0], [0, 0, 2.71]]}, {"site": "Al1", "mean": 2.97, "tensor": [[2.97, 0.07, 0], [-0.07, 2.97, 0], [0, 0, 2.98]]}, {"site": "Al2", "mean": 2.95, "tensor": [[3.01, 0.13, 0], [0.02, 2.95, 0], [0, 0, 2.88]]}, {"site": "F1", "mean": -1.17, "tensor": [[-0.94, -0.01, 0], [0.01, -0.94, 0], [0, 0, -1.62]]}, {"site": "F2", "mean": -1.09, "tensor": [[-0.77, -0.02, 0], [0.02, -0.77, 0], [0, 0, -1.74]]}, {"site": "F3", "mean": -1.28, "tensor": [[-1.2, 0.05, 0], [0.05, -1.59, 0], [0, 0, -1.06]]}, {"site": "F4", "mean": -1.17, "tensor": [[-1.23, -0.16, 0], [-0.15, -1.25, 0], [0, 0, -1.04]]}, {"site": "F5", "mean": -1.15, "tensor": [[-1.5, 0.12, 0], [0.17, -1.23, 0], [0, 0, -0.72]]}, {"site": "F6", "mean": -1.13, "tensor": [[-0.99, 0.07, -0.07], [0.08, -1.35, 0.06], [-0.07, 0.06, -1.04]]}, {"site": "F7", "mean": -1.15, "tensor": [[-1.1, 0.13, 0.14], [0.13, -0.97, -0.14], [0.15, -0.14, -1.37]]}, {"site": "F8", "mean": -1.13, "tensor": [[-1.03, -0.05, -0.19], [-0.04, -1.03, -0.19], [-0.21, -0.21, -1.34]]}]}, "structure": {"cell": {"a": 14.568, "c": 7.481}, "sites": [["Ba", "4d", 0, 0.5, 0.25], ["Ba", "8h", 0.0542, 0.2138, 0], ["Ba", "8h", 0.26, 0.4136, 0], ["Al", "4e", 0, 0, 0.2533], ["Al", "8h", 0.1775, 0.6579, 0], ["F", "2a", 0, 0, 0], ["F", "2b", 0, 0, 0.5], ["F", "8h", 0.0754, 0.3833, 0], ["F", "8h", 0.1232, 0.5471, 0], ["F", "8h", 0.233, 0.2339, 0], ["F", "16i", 0.0497, 0.8884, 0.2413], ["F", "16i", 0.0949, 0.6956, 0.1688], ["F", "16i", 0.114, 0.2432, 0.3338]], "relaxed_in": "r²SCAN", "starting_structure": "a calculated one from the Materials Project"}, "ground_state": {"method": "r²SCAN", "program": "dft", "energy_above_hull_meV_per_atom": 13, "magnetic_order": "none"}, "notes_on_the_results": {"notes": ["The structure's stability wasn't tested in HSE06. In r²SCAN a vibration at Γ is imaginary, at 44i cm⁻¹."]}, "run_times": {"this_property": ["HSE06 single point (54 atoms, 3 k-points): 20 s on 16 vCPUs (AMD EPYC).", "HSE06 DFPT permittivity and Born charges with their ground state (54 atoms, 3 k-points, further k-points of its own for the field's response): 2.4 min on 16 vCPUs (AMD EPYC).", "Together these used 44 vCPU-minutes."]}}